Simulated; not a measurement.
{"formula": "SbBO3", "space_group": "P-1", "property": "Mössbauer parameters", "of": {"nucleus": "121Sb"}, "method": {"name": "r²SCAN+rVV10", "program": "dft", "known_error": "In our tests its isomer shifts missed 16 measured ones by 0.5 mm/s on average, and its quadrupole couplings missed 83 measured ones of various elements, three of them Sb's, by 10% in the median."}, "notes": ["The parameters are for atoms at rest. Velocities are for the γ ray of 37.13 keV. The coupling is eQVzz, for the ground level's tabulated quadrupole moment Q of −543 mb (Stone, IAEA, INDC(NDS)-0833, 2021).", "The isomer shift is against InSb, from the density at the nucleus by a straight line that is fitted to the measured shifts of 16 sites. In our tests that line put InSb itself at +0.47 mm/s, and not at zero. How well it ranks similar crystals hasn't been tested.", "Spin–orbit coupling is left out, which can move the gradients at and beside Sb. In our tests it moved some heavy elements' by next to nothing, and Bi's in Bi₂Se₃ by over half.", "The remaining notes are on the crystal's structure and ground state.", "The gap in r²SCAN+rVV10 is typically 20 to 30% too narrow, by our tests."], "caution": "The crystal's structure or ground state is in some doubt; see the notes after the results.", "structure": {"cell": {"a": 4.759, "b": 6.378, "c": 6.175, "alpha": 90.38, "beta": 78.74, "gamma": 46.13}, "sites": [["Sb", "2i", -0.1489, 0.3978, 0.2445], ["B", "2i", 0.2452, 0.0095, 0.788], ["O", "2i", 0.0299, 0.9985, 0.2237], ["O", "2i", 0.1091, 0.2647, 0.9069], ["O", "2i", 0.3506, 0.2282, 0.3206]], "relaxed_in": "r²SCAN+rVV10", "starting_structure": "a calculated one from the Materials Project"}, "values": {"sites": {"Sb": {"isomer_shift_mm_per_s": -4.87, "quadrupole_coupling_mm_per_s": 15.7, "Vzz_1e21_V_per_m2": -35.8, "asymmetry": 0.14, "Vzz_axis": "at 53° to its shortest bond (to O)"}}}, "ground_state": {"method": "r²SCAN+rVV10", "program": "dft", "energy_above_hull_meV_per_atom": 54, "magnetic_order": "none"}, "notes_on_the_results": {"notes": ["By Löwdin's projections, Sb's valence shell holds 1.71 s and 1.77 p electrons, of which the p orbital along the axis of Vzz holds 0.79 electrons, and the two across it 0.49 each on average. These counts move charge from anions to cations, so they compare only between sites with like neighbours, and to about 0.03 electron. In our tests such counts followed large changes of a gradient, but not always those of about 10%. In a few test crystals an s electron was worth about −19 mm/s of shift, and a p electron +1.", "The remaining notes are on the crystal's structure and ground state.", "The crystal's relaxation moved far from the starting structure.", "Another structure of this formula, one built by analogy with a form of BiBO₃, in space group P2_1/c, lies 20 meV per atom below the crystal."]}, "run_times": {"this_property": ["r²SCAN+rVV10 single point with electric field gradients (10 atoms, 320 k-points): 13 s on 16 vCPUs (Intel Xeon).", "r²SCAN+rVV10 single point (10 atoms, 320 k-points): 9 s on 16 vCPUs (AMD EPYC).", "Together these used 5.9 vCPU-minutes."]}}